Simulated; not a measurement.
{"material": "Y₃Si₅ on InAlP₂(001)", "family": "semiconductors under one contact", "design": {"semiconductor": "InAlP2", "face": "(001)", "contact": "Y3Si5"}, "name": "Y₃Si₅ on InAlP₂(001)", "semiconductor": "InAlP2", "semiconductor_face": "(001)", "contact": "Y3Si5", "contact_structure": "AlB₂ type with ordered vacancies", "contact_space_group": "P-62m", "spin": "none, so any magnetic order is left out", "terminating_element": null, "segregated_element": null, "method": "Periodic cells of alternating semiconductor and contact, each with two interfaces and its own orientation of the contact, which takes the strain. The learned potential PET-MAD chose each cell's endings and arrangement. Our DFT code then relaxed all but the semiconductor's middle in r²SCAN (PAW, 480 eV). A barrier joins r²SCAN's Fermi level to the bulk's HSE06 band edges through the electrostatic potential in that middle, with spin–orbit coupling in the valence edge. It and the interface energy are means of the cell's two interfaces. The interface energy is against the bulk semiconductor and the strained contact, whose strain energy is the learned potential's, at the chemical potentials given, which are in the middle of any range that is left free, and against the pure element for any added atoms. That with no reservoir has each cell at the potentials that favour it least, of those that the two crystals allow with the difference between the two mixed elements held as given. A relaxation has settled once its forces are under 0.12 eV/Å and the next step promises under 0.03 eV, or once they are under 0.35 eV/Å and two steps have gained under 0.03 eV.", "check_against_measurements": {"summary": "The calculated electron barriers were compared with 84 published values, for cleanly laid metals and a few silicides on 16 semiconductors, and their difference between two semiconductors under one contact was 0.42 eV off (root mean square), or 0.38 eV without two partly finished cases. Diamond, SiC, GaN and ZnO were then set aside, as their barriers had been 0.6 to 1.2 eV off in separate checks of changing the contact, and on the other eleven it was 0.30 eV off, against 0.58 eV for predicting none, with barriers that were 0.16 eV too low on average, and nearly 0.4 eV on ZnS, ZnTe and CdTe. The difference between two contacts on one III–V crystal was worse than predicting none, and so was that between two nitrides or other such compounds on Si or Ge. On Ge, counting a later comparison, six of the seven contacts that were calculated under 0.35 eV measure 0.49 to 0.60. The ordered alloys, InAs, GaSb, AlSb, AlP, BP, BAs, BeTe, CdSe, the polar faces of CdS, compound contacts on any of these but Si and Ge, hole barriers, interface energies and the effect of changing the face are unchecked.", "properties": {"electron barrier": {"bar": "missed, with an error in a change of 0.42 eV, against a bar of 0.40 and 1.50 for predicting no change, once two partly finished cases are counted", "least_change_taken_as_resolved": "0.45 eV"}}, "failed": {"a barrier's change between two contacts on one III–V crystal": "an error in a change of 0.22 eV, against a bar of 0.40 and 0.17 for predicting no change", "a barrier's change between two nitrides or other such compounds on Si or Ge": "an error in a change of 0.36 eV, against a bar of 0.40 and 0.26 for predicting no change"}}, "notes": ["every interface is clean and at 0 K; the search lets the outer 3 to 4 Å of each crystal mix, which for a reactive metal can take up most or all of the contact, as that may be only 11 Å thick", "the search is short and can miss the lowest arrangement, and the barriers have no image lowering or band bending", "the k-mesh is shifted to leave out the zone's centre, so states at a band's very edge aren't sampled; a negative barrier means that the Fermi level lies in the band, and its size is rough", "VASP supplied the band edges' small steps from the k-mesh to the true extrema, and the spin–orbit shift", "the two mixed elements' chemical potentials differ as the energies of formation of InP and AlP do, or as nearly as the contact allows", "InAlP₂ is an ordered crystal, which stands for the alloy with equal parts"], "caution": "Some of these results are doubtful; see the notes after them.", "electron_barrier_eV": 1.08, "hole_barrier_eV": 1.15, "hse06_band_gap_eV": 2.23, "interface_energy_J_per_m2": -0.32, "interface_energy_with_no_reservoir_J_per_m2": 0.49, "values_are": "means over the cells", "cells_without_a_result": 0, "barrier_standard_error_eV": 0.31, "barrier_standard_error_is": "from the difference between a cell's two interfaces", "chemical_potentials_against_the_elements_eV": {"In": -0.36, "Al": -1.1, "P": -0.36, "Y": -0.96, "Si": -0.58}, "cells": [{"contact_face": "(11-20)", "contact_strains_percent": [4.7, -3.6], "area_angstrom2": 96.6, "formula": "Al24In24P56Si40Y31", "electron_barrier_eV": 1.4, "hole_barrier_eV": 0.84, "interface_energy_J_per_m2": -0.39, "rough_electron_barriers_at_the_semiconductors_upper_and_lower_faces_from_the_field_in_its_middle_eV": [1.88, 0.91], "k_mesh": [4, 2, 1], "largest_force_eV_per_angstrom": 0.102, "relaxation_settled": true, "thickest_mixed_layer_angstrom": 2.1, "contact_atoms": 71, "contact_atoms_over_3.6_angstrom_from_the_semiconductors": 45, "structure_from_the_learned_potential": {"lattice_angstrom": [[0.0, 8.024, 0.0], [-12.035, 0.0, 0.0], [1.524, 2.118, 40.283]], "species": ["Si", "Si", "Si", "Si", "Si", "Si", "Si", "Si", "Si", "Si", "Y", "Y", "Y", "Y", "Y", "Y", "P", "P", "P", "P", "P", "P", "P", "Y", "In", "In", "In", "In", "In", "In", "P", "P", "P", "P", "P", "P", "Al", "Al", "Al", "Al", "Al", "Al", "P", "P", "P", "P", "P", "P", "In", "In", "In", "In", "In", "In", "P", "P", "P", "P", "P", "P", "Al", "Al", "Al", "Al", "Al", "Al", "P", "P", "P", "P", "P", "P", "In", "In", "In", "In", "In", "In", "P", "P", "P", "P", "P", "P", "Al", "Al", "Al", "Al", "Al", "Al", "P", "P", "P", "P", "P", "P", "In", "In", "In", "In", "In", "In", "P", "P", "P", "P", "P", "P", "Al", "Al", "Al", "Al", "Al", "Al", "P", "P", "P", "P", "P", "P", "Y", "Y", "Y", "Y", "Y", "Y", "Si", "Si", "Si", "Si", "P", "Si", "Si", "Si", "Si", "Si", "Si", "Y", "Y", "Y", "Y", "Y", "Y", "Si", "Si", "Si", "Si", "Si", "Si", "Si", "Si", "Si", "Si", "Y", "Y", "Y", "Y", "Y", "Y", "Si", "Si", "Si", "Si", "Si", "Si", "Si", "Si", "Si", "Si", "Y", "Y", "Y", "Y", "Y", "Y"], "cartesian_positions_angstrom": [[-11.614, 5.891, -17.7], [-11.58, 1.891, -16.072], [-7.391, 5.891, -15.569], [-3.822, 5.833, -15.532], [-7.467, 1.87, -15.57], [-3.793, 1.86, -15.451], [-1.513, 1.846, -14.696], [-1.616, 5.879, -14.674], [-9.547, 5.902, -14.66], [-9.639, 1.896, -14.562], [-11.554, 7.804, -13.801], [-11.561, 4.025, -13.619], [-3.766, 7.78, -13.287], [-7.642, 3.916, -13.278], [-7.702, 7.874, -13.282], [-3.672, 3.807, -13.154], [-5.863, 1.879, -12.604], [-0.891, 1.93, -12.528], [-5.698, 5.852, -12.467], [-1.516, 6.009, -12.293], [-9.785, 3.984, -11.492], [-2.753, 1.58, -11.466], [-9.947, 7.956, -11.443], [-0.526, 0.013, -10.494], [-5.982, 1.4, -10.03], [-9.812, 2.03, -9.968], [-5.953, 6.572, -9.97], [-9.816, 5.912, -9.923], [-2.097, 5.376, -9.712], [-2.146, 2.7, -9.305], [-11.96, 6.068, -8.389], [-11.927, 1.93, -8.352], [-7.911, 1.981, -8.345], [-4.068, 6.075, -8.289], [-7.894, 6.0, -8.326], [-4.243, 2.037, -8.17], [-7.988, 3.993, -7.055], [-7.982, 8.011, -7.03], [-12.008, 4.022, -7.038], [-4.007, 0.024, -6.959], [-4.133, 4.073, -6.958], [-11.983, 8.004, -6.947], [-9.977, -0.007, -5.697], [-10.015, 4.012, -5.738], [-6.011, -0.01, -5.67], [-6.08, 4.024, -5.64], [-1.976, 0.0, -5.695], [-2.016, 4.013, -5.751], [-10.03, 6.018, -4.14], [-10.03, 2.006, -4.14], [-6.018, 6.018, -4.14], [-6.018, 2.006, -4.14], [-2.006, 6.018, -4.14], [-2.006, 2.006, -4.14], [-8.024, 6.018, -2.588], [-8.024, 2.006, -2.588], [-4.012, 6.018, -2.588], [-4.012, 2.006, -2.588], [-12.035, 6.018, -2.588], [-12.035, 2.006, -2.588], [-8.024, 8.024, -1.294], [-8.024, 4.012, -1.294], [-4.012, 8.024, -1.294], [-4.012, 4.012, -1.294], [0.0, 0.0, -1.294], [0.0, 4.012, -1.294], [-10.03, 0.0, 0.0], [-10.03, 4.012, 0.0], [-6.018, 0.0, 0.0], [-6.018, 4.012, 0.0], [-2.006, 0.0, 0.0], [-2.006, 4.012, 0.0], [-10.03, 6.018, 1.552], [-10.03, 2.006, 1.552], [-6.018, 6.018, 1.552], [-6.018, 2.006, 1.552], [-2.006, 6.018, 1.552], [-2.006, 2.006, 1.552], [-8.024, 6.018, 3.104], [-8.024, 2.006, 3.104], [-4.012, 6.018, 3.104], [-4.012, 2.006, 3.104], [-12.035, 6.018, 3.104], [-12.035, 2.006, 3.104], [-8.024, 8.024, 4.398], [-8.024, 4.012, 4.398], [-4.012, 8.024, 4.398], [-4.012, 4.012, 4.398], [0.0, 0.0, 4.398], [0.0, 4.012, 4.398], [-10.031, -0.006, 5.682], [-10.03, 4.005, 5.676], [-6.017, -0.007, 5.682], [-6.017, 4.005, 5.679], [-2.004, -0.006, 5.691], [-2.005, 4.005, 5.679], [-6.014, 2.001, 7.259], [-6.014, 6.009, 7.259], [-10.037, 2.003, 7.256], [-10.037, 6.009, 7.256], [-2.005, 2.007, 7.268], [-2.005, 6.004, 7.268], [-8.028, 1.996, 8.782], [-8.027, 6.006, 8.782], [0.005, 5.991, 8.803], [0.005, 2.009, 8.803], [-4.013, 2.001, 8.799], [-4.013, 5.998, 8.8], [-8.026, 4.001, 10.113], [-0.002, 8.012, 10.113], [-8.025, 8.013, 10.117], [-3.999, 8.012, 10.126], [0.014, 4.0, 10.176], [-4.014, 3.999, 10.153], [-10.032, 8.004, 11.395], [-9.975, 3.993, 11.472], [-1.992, 8.004, 11.408], [-6.02, 8.005, 11.39], [-2.009, 3.993, 11.441], [-6.053, 3.992, 11.424], [-10.19, 1.94, 13.286], [-10.19, 6.04, 13.288], [-5.995, 6.012, 13.259], [-5.994, 1.969, 13.261], [-2.056, 1.96, 13.303], [-2.056, 6.021, 13.304], [-8.04, 8.0, 14.292], [-4.063, 8.0, 14.343], [-12.107, 3.988, 14.333], [-4.041, 3.989, 14.331], [-12.13, 7.997, 14.486], [-10.0, 3.992, 15.482], [-10.048, 8.003, 15.568], [-6.153, 3.994, 15.508], [-6.053, 8.006, 15.655], [-2.13, 8.008, 15.726], [-2.045, 3.995, 15.637], [-4.082, 5.955, 16.648], [-4.083, 2.029, 16.65], [-0.073, 5.987, 16.724], [-0.073, 1.997, 16.722], [-8.066, 5.989, 16.674], [-8.065, 1.996, 16.672], [-10.102, 8.004, 17.888], [-10.109, 3.991, 17.82], [-2.608, 8.001, 18.12], [-2.291, 3.99, 17.982], [-5.644, 8.0, 18.032], [-5.903, 3.99, 17.893], [-7.944, 8.005, 18.85], [-8.044, 3.993, 18.946], [-12.277, 8.007, 18.87], [-12.153, 3.992, 18.987], [-10.098, 6.021, 20.071], [-10.099, 1.962, 20.077], [-6.114, 5.974, 20.1], [-6.113, 2.01, 20.1], [-2.028, 5.97, 20.155], [-2.028, 2.01, 20.158], [-4.069, 8.0, 20.918], [-4.067, 3.99, 21.036], [-8.112, 8.002, 21.204], [-8.288, 3.996, 21.308], [-12.075, 7.992, 21.226], [-11.892, 3.988, 21.356], [-2.138, 7.997, 22.375], [-2.068, 3.997, 22.41], [-6.006, 8.005, 22.328], [-6.073, 3.994, 22.326], [-4.084, 5.975, 23.423], [-4.075, 1.996, 23.417], [-0.13, 6.018, 23.481], [-0.149, 1.954, 23.46], [-7.984, 6.021, 23.461], [-7.977, 1.981, 23.446]]}, "structure_relaxed_in_r2scan": {"lattice_angstrom": [[0.0, 8.024, 0.0], [-12.035, 0.0, 0.0], [1.501, 2.126, 40.272]], "species": ["Si", "Si", "Si", "Si", "Si", "Si", "Si", "Si", "Si", "Si", "Y", "Y", "Y", "Y", "Y", "Y", "P", "P", "P", "P", "P", "P", "P", "Y", "In", "In", "In", "In", "In", "In", "P", "P", "P", "P", "P", "P", "Al", "Al", "Al", "Al", "Al", "Al", "P", "P", "P", "P", "P", "P", "In", "In", "In", "In", "In", "In", "P", "P", "P", "P", "P", "P", "Al", "Al", "Al", "Al", "Al", "Al", "P", "P", "P", "P", "P", "P", "In", "In", "In", "In", "In", "In", "P", "P", "P", "P", "P", "P", "Al", "Al", "Al", "Al", "Al", "Al", "P", "P", "P", "P", "P", "P", "In", "In", "In", "In", "In", "In", "P", "P", "P", "P", "P", "P", "Al", "Al", "Al", "Al", "Al", "Al", "P", "P", "P", "P", "P", "P", "Y", "Y", "Y", "Y", "Y", "Y", "Si", "Si", "Si", "Si", "P", "Si", "Si", "Si", "Si", "Si", "Si", "Y", "Y", "Y", "Y", "Y", "Y", "Si", "Si", "Si", "Si", "Si", "Si", "Si", "Si", "Si", "Si", "Y", "Y", "Y", "Y", "Y", "Y", "Si", "Si", "Si", "Si", "Si", "Si", "Si", "Si", "Si", "Si", "Y", "Y", "Y", "Y", "Y", "Y"], "cartesian_positions_angstrom": [[-11.596, 5.887, -17.728], [-11.536, 1.89, -16.027], [-7.43, 5.893, -15.593], [-3.746, 5.823, -15.536], [-7.449, 1.868, -15.588], [-3.756, 1.855, -15.451], [-1.491, 1.832, -14.735], [-1.548, 5.856, -14.673], [-9.56, 5.904, -14.657], [-9.596, 1.899, -14.554], [-11.541, 7.819, -13.782], [-11.55, 3.994, -13.603], [-3.742, 7.763, -13.277], [-7.659, 3.928, -13.238], [-7.697, 7.859, -13.224], [-3.666, 3.792, -13.121], [-5.876, 1.898, -12.607], [-0.941, 1.918, -12.558], [-5.687, 5.834, -12.483], [-1.515, 6.017, -12.319], [-9.791, 4.003, -11.472], [-2.769, 1.546, -11.449], [-9.942, 7.959, -11.423], [-0.506, 0.016, -10.481], [-6.015, 1.393, -10.021], [-9.818, 2.04, -9.959], [-5.972, 6.583, -9.981], [-9.826, 5.923, -9.897], [-2.106, 5.345, -9.738], [-2.163, 2.689, -9.305], [-11.986, 6.062, -8.407], [-11.937, 1.941, -8.365], [-7.919, 1.985, -8.341], [-4.071, 6.077, -8.322], [-7.891, 5.997, -8.327], [-4.263, 2.035, -8.184], [-7.986, 3.996, -7.049], [-7.991, 8.006, -7.031], [-12.008, 4.02, -7.023], [-4.016, 0.02, -6.974], [-4.131, 4.074, -6.975], [-12.01, 8.006, -6.956], [-9.996, -0.007, -5.711], [-10.013, 4.013, -5.737], [-6.018, -0.01, -5.678], [-6.069, 4.027, -5.648], [-1.992, 0.003, -5.705], [-2.02, 4.014, -5.759], [-10.03, 6.018, -4.14], [-10.03, 2.006, -4.14], [-6.018, 6.018, -4.14], [-6.018, 2.006, -4.14], [-2.006, 6.018, -4.14], [-2.006, 2.006, -4.14], [-8.024, 6.018, -2.588], [-8.024, 2.006, -2.588], [-4.012, 6.018, -2.588], [-4.012, 2.006, -2.588], [-12.035, 6.018, -2.588], [-12.035, 2.006, -2.588], [-8.024, 8.024, -1.294], [-8.024, 4.012, -1.294], [-4.012, 8.024, -1.294], [-4.012, 4.012, -1.294], [0.0, 0.0, -1.294], [0.0, 4.012, -1.294], [-10.03, 0.0, 0.0], [-10.03, 4.012, 0.0], [-6.018, 0.0, 0.0], [-6.018, 4.012, 0.0], [-2.006, 0.0, 0.0], [-2.006, 4.012, 0.0], [-10.03, 6.018, 1.552], [-10.03, 2.006, 1.552], [-6.018, 6.018, 1.552], [-6.018, 2.006, 1.552], [-2.006, 6.018, 1.552], [-2.006, 2.006, 1.552], [-8.024, 6.018, 3.104], [-8.024, 2.006, 3.104], [-4.012, 6.018, 3.104], [-4.012, 2.006, 3.104], [-12.035, 6.018, 3.104], [-12.035, 2.006, 3.104], [-8.024, 8.024, 4.398], [-8.024, 4.012, 4.398], [-4.012, 8.024, 4.398], [-4.012, 4.012, 4.398], [0.0, 0.0, 4.398], [0.0, 4.012, 4.398], [-10.03, -0.005, 5.693], [-10.029, 4.007, 5.691], [-6.019, -0.004, 5.694], [-6.02, 4.007, 5.692], [-2.005, -0.005, 5.701], [-2.006, 4.007, 5.687], [-6.024, 2.002, 7.255], [-6.024, 6.011, 7.255], [-10.035, 2.002, 7.252], [-10.035, 6.011, 7.252], [-2.006, 2.01, 7.257], [-2.006, 6.002, 7.257], [-8.033, 1.997, 8.801], [-8.032, 6.007, 8.801], [0.0, 5.991, 8.805], [0.0, 2.013, 8.805], [-4.016, 2.008, 8.796], [-4.016, 5.996, 8.796], [-8.033, 4.001, 10.124], [-0.019, 8.013, 10.09], [-8.042, 8.013, 10.118], [-4.008, 8.013, 10.09], [0.028, 4.001, 10.161], [-4.021, 4.001, 10.138], [-10.07, 8.008, 11.4], [-9.986, 3.996, 11.499], [-2.018, 8.008, 11.393], [-6.008, 8.008, 11.389], [-2.003, 3.997, 11.437], [-6.044, 3.996, 11.442], [-10.179, 1.924, 13.307], [-10.18, 6.066, 13.308], [-6.016, 6.031, 13.264], [-6.016, 1.959, 13.264], [-2.053, 1.96, 13.285], [-2.054, 6.03, 13.286], [-8.044, 8.006, 14.316], [-4.064, 8.006, 14.375], [-12.113, 3.995, 14.334], [-4.031, 3.994, 14.35], [-12.212, 8.007, 14.522], [-9.998, 3.994, 15.501], [-10.031, 8.006, 15.565], [-6.155, 3.995, 15.525], [-6.048, 8.007, 15.66], [-2.132, 8.006, 15.696], [-2.042, 3.993, 15.646], [-4.074, 5.971, 16.635], [-4.074, 2.016, 16.637], [-0.029, 6.006, 16.72], [-0.029, 1.981, 16.72], [-8.063, 6.002, 16.695], [-8.064, 1.985, 16.696], [-10.096, 8.004, 17.907], [-10.113, 3.992, 17.828], [-2.549, 8.003, 18.086], [-2.363, 3.991, 18.006], [-5.597, 8.004, 18.05], [-5.857, 3.992, 17.906], [-7.911, 8.007, 18.811], [-8.016, 3.994, 18.914], [-12.262, 8.006, 18.855], [-12.193, 3.994, 18.954], [-10.099, 6.035, 20.051], [-10.101, 1.952, 20.053], [-6.119, 5.98, 20.08], [-6.118, 2.007, 20.081], [-2.018, 5.983, 20.142], [-2.017, 1.999, 20.145], [-4.071, 7.998, 20.974], [-4.054, 3.992, 21.044], [-8.086, 8.006, 21.172], [-8.246, 3.996, 21.255], [-12.083, 7.996, 21.22], [-11.929, 3.992, 21.301], [-2.127, 7.995, 22.374], [-2.076, 3.997, 22.415], [-6.02, 8.006, 22.318], [-6.071, 3.996, 22.328], [-4.098, 5.997, 23.426], [-4.091, 1.976, 23.41], [-0.115, 6.023, 23.451], [-0.131, 1.952, 23.43], [-7.99, 6.028, 23.419], [-7.989, 1.978, 23.406]]}}, {"contact_face": "(11-20)", "contact_strains_percent": [4.7, -3.6], "area_angstrom2": 96.6, "formula": "Al24In24P54Si40Y32", "electron_barrier_eV": 0.92, "hole_barrier_eV": 1.32, "interface_energy_J_per_m2": -0.41, "rough_electron_barriers_at_the_semiconductors_upper_and_lower_faces_from_the_field_in_its_middle_eV": [0.19, 1.64], "k_mesh": [4, 2, 1], "largest_force_eV_per_angstrom": 0.092, "relaxation_settled": true, "thickest_mixed_layer_angstrom": 4.2, "contact_atoms": 72, "contact_atoms_over_3.6_angstrom_from_the_semiconductors": 45, "structure_from_the_learned_potential": {"lattice_angstrom": [[8.024, 0.0, 0.0], [0.0, 12.035, 0.0], [1.992, 4.008, 39.37]], "species": ["Si", "Si", "Si", "Si", "Si", "Si", "Si", "Si", "Si", "Si", "P", "Y", "Y", "Y", "Y", "Y", "Y", "P", "P", "P", "P", "P", "In", "In", "In", "In", "Y", "Y", "In", "In", "P", "P", "P", "P", "P", "P", "Al", "Al", "Al", "Al", "Al", "Al", "P", "P", "P", "P", "P", "P", "In", "In", "In", "In", "In", "In", "P", "P", "P", "P", "P", "P", "Al", "Al", "Al", "Al", "Al", "Al", "P", "P", "P", "P", "P", "P", "In", "In", "In", "In", "In", "In", "P", "P", "P", "P", "P", "P", "Al", "Al", "Al", "Al", "Al", "Al", "P", "P", "P", "P", "P", "P", "In", "In", "In", "In", "In", "In", "P", "P", "P", "P", "P", "P", "Al", "Al", "Al", "Al", "Al", "Al", "P", "P", "P", "P", "P", "P", "Y", "Y", "Y", "Y", "Y", "Y", "Si", "Si", "Si", "Si", "Si", "Si", "Si", "Si", "Si", "Si", "Y", "Y", "Y", "Y", "Y", "Y", "Si", "Si", "Si", "Si", "Si", "Si", "Si", "Si", "Si", "Si", "Y", "Y", "Y", "Y", "Y", "Y", "Si", "Si", "Si", "Si", "Si", "Si", "Si", "Si", "Si", "Si", "Y", "Y", "Y", "Y", "Y", "Y"], "cartesian_positions_angstrom": [[0.008, 10.071, -17.416], [4.02, 10.015, -16.983], [0.006, 1.973, -15.393], [4.022, 5.929, -15.343], [0.01, 6.275, -15.253], [4.017, 2.196, -15.329], [4.019, 8.266, -14.574], [0.004, 4.096, -14.41], [4.018, 11.987, -14.322], [0.007, 11.888, -14.31], [0.003, 8.123, -13.732], [2.003, 2.025, -13.185], [6.026, 2.023, -13.186], [2.042, 10.092, -13.082], [5.99, 10.094, -13.079], [5.943, 6.093, -13.062], [2.093, 6.095, -13.063], [4.015, 3.989, -12.63], [4.019, 8.116, -12.332], [0.011, 4.096, -12.215], [4.016, 0.11, -12.01], [0.004, 0.093, -12.013], [2.253, 3.565, -10.451], [5.797, 3.574, -10.46], [1.964, 9.199, -10.02], [6.08, 9.209, -10.016], [1.997, 0.322, -9.784], [6.021, 0.332, -9.787], [1.997, 6.313, -9.641], [6.025, 6.325, -9.642], [0.001, 1.897, -8.489], [4.011, 1.909, -8.489], [4.016, 10.134, -8.461], [0.007, 10.18, -8.398], [4.013, 6.051, -8.101], [-0.001, 6.028, -8.1], [0.002, 3.893, -7.053], [4.014, 3.911, -7.033], [0.005, 8.12, -6.994], [4.016, 8.123, -6.986], [4.013, 0.051, -6.985], [0.002, 0.078, -6.966], [6.012, -0.006, -5.683], [6.024, 3.967, -5.71], [6.023, 8.071, -5.684], [2.015, -0.006, -5.682], [2.005, 3.967, -5.71], [2.01, 8.071, -5.683], [6.018, 10.03, -4.14], [6.018, 2.006, -4.14], [6.018, 6.018, -4.14], [2.006, 10.03, -4.14], [2.006, 2.006, -4.14], [2.006, 6.018, -4.14], [0.0, 10.03, -2.588], [0.0, 2.006, -2.588], [0.0, 6.018, -2.588], [4.012, 10.03, -2.588], [4.012, 2.006, -2.588], [4.012, 6.018, -2.588], [0.0, 0.0, -1.294], [0.0, 4.012, -1.294], [0.0, 8.024, -1.294], [4.012, 12.035, -1.294], [4.012, 4.012, -1.294], [4.012, 8.024, -1.294], [6.018, 0.0, 0.0], [6.018, 4.012, 0.0], [6.018, 8.024, 0.0], [2.006, 0.0, 0.0], [2.006, 4.012, 0.0], [2.006, 8.024, 0.0], [6.018, 10.03, 1.552], [6.018, 2.006, 1.552], [6.018, 6.018, 1.552], [2.006, 10.03, 1.552], [2.006, 2.006, 1.552], [2.006, 6.018, 1.552], [0.0, 10.03, 3.104], [0.0, 2.006, 3.104], [0.0, 6.018, 3.104], [4.012, 10.03, 3.104], [4.012, 2.006, 3.104], [4.012, 6.018, 3.104], [0.0, 0.0, 4.398], [0.0, 4.012, 4.398], [0.0, 8.024, 4.398], [4.012, 12.035, 4.398], [4.012, 4.012, 4.398], [4.012, 8.024, 4.398], [6.018, -0.007, 5.712], [6.018, 3.994, 5.715], [6.018, 8.029, 5.709], [2.006, 0.006, 5.716], [2.006, 4.007, 5.706], [2.006, 8.004, 5.708], [2.002, 10.018, 7.218], [6.013, 6.016, 7.22], [2.001, 6.002, 7.245], [6.013, 10.032, 7.249], [6.012, 1.988, 7.253], [2.0, 2.018, 7.248], [4.016, 5.992, 8.815], [8.031, 10.014, 8.817], [3.997, 10.015, 8.818], [8.011, 5.99, 8.817], [8.021, 1.992, 8.833], [4.004, 1.99, 8.834], [4.126, 4.0, 10.097], [0.111, 12.015, 10.089], [3.89, 12.014, 10.092], [7.898, 3.998, 10.1], [8.025, 8.001, 10.055], [3.998, 8.001, 10.055], [6.014, 12.006, 11.417], [2.003, 4.019, 11.444], [6.013, 8.03, 11.465], [2.0, 7.986, 11.475], [1.999, 12.022, 11.639], [6.011, 3.994, 11.64], [3.994, 1.99, 12.713], [8.021, 1.992, 12.714], [-0.017, 10.029, 12.752], [8.028, 5.987, 12.775], [4.011, 10.03, 12.753], [3.987, 5.988, 12.778], [6.01, 0.036, 13.799], [1.996, 3.986, 13.816], [6.01, 7.966, 13.816], [1.998, 8.012, 13.842], [6.008, 2.238, 14.8], [1.998, 1.767, 14.822], [1.996, 10.214, 14.838], [6.009, 5.818, 14.872], [2.0, 6.005, 15.119], [6.01, 10.02, 14.98], [8.001, 8.02, 16.009], [4.018, 8.023, 16.009], [7.988, 12.016, 16.063], [4.032, 12.017, 16.063], [8.007, 4.0, 16.039], [4.01, 3.999, 16.039], [1.997, 2.087, 17.168], [6.01, 1.969, 17.151], [2.0, 7.675, 18.11], [6.009, 6.205, 17.237], [1.997, 9.927, 17.184], [6.012, 9.698, 17.382], [1.997, 4.29, 18.16], [6.009, 4.036, 18.285], [2.001, -0.003, 18.267], [6.011, -0.092, 18.3], [8.031, 2.009, 19.429], [3.988, 2.01, 19.428], [7.99, 5.988, 19.45], [4.029, 5.989, 19.45], [8.057, 10.063, 19.452], [3.963, 10.061, 19.45], [1.998, 8.033, 20.471], [6.01, 8.058, 20.318], [1.998, 0.073, 20.61], [6.01, 0.184, 20.668], [1.998, 3.943, 20.531], [6.012, 3.86, 20.646], [2.002, 10.017, 21.752], [6.011, 10.06, 21.675], [2.001, 6.008, 21.662], [6.011, 6.022, 21.681], [7.997, 8.05, 22.76], [4.024, 8.051, 22.762], [8.07, 12.008, 22.836], [3.951, 12.01, 22.836], [8.006, 4.067, 22.853], [4.013, 4.065, 22.854]]}, "structure_relaxed_in_r2scan": {"lattice_angstrom": [[8.024, 0.0, 0.0], [0.0, 12.035, 0.0], [1.993, 3.975, 39.375]], "species": ["Si", "Si", "Si", "Si", "Si", "Si", "Si", "Si", "Si", "Si", "P", "Y", "Y", "Y", "Y", "Y", "Y", "P", "P", "P", "P", "P", "In", "In", "In", "In", "Y", "Y", "In", "In", "P", "P", "P", "P", "P", "P", "Al", "Al", "Al", "Al", "Al", "Al", "P", "P", "P", "P", "P", "P", "In", "In", "In", "In", "In", "In", "P", "P", "P", "P", "P", "P", "Al", "Al", "Al", "Al", "Al", "Al", "P", "P", "P", "P", "P", "P", "In", "In", "In", "In", "In", "In", "P", "P", "P", "P", "P", "P", "Al", "Al", "Al", "Al", "Al", "Al", "P", "P", "P", "P", "P", "P", "In", "In", "In", "In", "In", "In", "P", "P", "P", "P", "P", "P", "Al", "Al", "Al", "Al", "Al", "Al", "P", "P", "P", "P", "P", "P", "Y", "Y", "Y", "Y", "Y", "Y", "Si", "Si", "Si", "Si", "Si", "Si", "Si", "Si", "Si", "Si", "Y", "Y", "Y", "Y", "Y", "Y", "Si", "Si", "Si", "Si", "Si", "Si", "Si", "Si", "Si", "Si", "Y", "Y", "Y", "Y", "Y", "Y", "Si", "Si", "Si", "Si", "Si", "Si", "Si", "Si", "Si", "Si", "Y", "Y", "Y", "Y", "Y", "Y"], "cartesian_positions_angstrom": [[0.006, 10.103, -17.443], [4.017, 10.134, -15.577], [0.006, 1.986, -15.41], [4.017, 5.859, -15.281], [0.005, 6.272, -15.306], [4.018, 2.292, -15.305], [4.017, 8.084, -14.43], [0.006, 4.125, -14.372], [4.018, 12.149, -14.286], [0.006, 11.91, -14.308], [0.007, 8.211, -14.027], [1.98, 2.081, -13.186], [6.055, 2.08, -13.186], [2.08, 10.117, -13.142], [5.955, 10.117, -13.142], [5.955, 6.038, -13.016], [2.079, 6.038, -13.015], [4.017, 4.003, -12.561], [4.018, 8.088, -12.244], [0.006, 4.125, -12.167], [4.017, 0.141, -12.037], [0.006, 0.153, -12.03], [2.203, 3.473, -10.368], [5.83, 3.474, -10.37], [1.948, 9.107, -10.118], [6.085, 9.108, -10.116], [1.979, 0.236, -9.8], [6.053, 0.238, -9.8], [1.988, 6.247, -9.629], [6.043, 6.249, -9.629], [0.004, 1.9, -8.486], [4.016, 1.896, -8.483], [4.015, 10.107, -8.506], [0.004, 10.18, -8.429], [4.016, 6.052, -8.078], [0.004, 6.022, -8.054], [0.003, 3.891, -7.032], [4.015, 3.916, -7.023], [0.003, 8.139, -6.996], [4.014, 8.137, -6.995], [4.014, -0.006, -7.003], [0.002, 0.05, -6.97], [6.011, -0.004, -5.68], [6.021, 3.969, -5.7], [6.02, 8.07, -5.682], [2.017, -0.004, -5.68], [2.007, 3.969, -5.7], [2.008, 8.07, -5.682], [6.018, 10.03, -4.14], [6.018, 2.006, -4.14], [6.018, 6.018, -4.14], [2.006, 10.03, -4.14], [2.006, 2.006, -4.14], [2.006, 6.018, -4.14], [0.0, 10.03, -2.588], [0.0, 2.006, -2.588], [0.0, 6.018, -2.588], [4.012, 10.03, -2.588], [4.012, 2.006, -2.588], [4.012, 6.018, -2.588], [0.0, 0.0, -1.294], [0.0, 4.012, -1.294], [0.0, 8.024, -1.294], [4.012, 12.035, -1.294], [4.012, 4.012, -1.294], [4.012, 8.024, -1.294], [6.018, 0.0, 0.0], [6.018, 4.012, 0.0], [6.018, 8.024, 0.0], [2.006, 0.0, 0.0], [2.006, 4.012, 0.0], [2.006, 8.024, 0.0], [6.018, 10.03, 1.552], [6.018, 2.006, 1.552], [6.018, 6.018, 1.552], [2.006, 10.03, 1.552], [2.006, 2.006, 1.552], [2.006, 6.018, 1.552], [0.0, 10.03, 3.104], [0.0, 2.006, 3.104], [0.0, 6.018, 3.104], [4.012, 10.03, 3.104], [4.012, 2.006, 3.104], [4.012, 6.018, 3.104], [0.0, 0.0, 4.398], [0.0, 4.012, 4.398], [0.0, 8.024, 4.398], [4.012, 12.035, 4.398], [4.012, 4.012, 4.398], [4.012, 8.024, 4.398], [6.017, -0.009, 5.703], [6.017, 4.001, 5.714], [6.017, 8.027, 5.711], [2.006, 0.013, 5.708], [2.006, 4.023, 5.71], [2.006, 8.002, 5.711], [2.004, 10.023, 7.215], [6.016, 6.017, 7.239], [2.004, 6.008, 7.277], [6.016, 10.033, 7.254], [6.016, 1.985, 7.248], [2.004, 2.025, 7.248], [4.026, 6.007, 8.831], [8.038, 10.026, 8.8], [3.994, 10.026, 8.8], [8.006, 6.007, 8.831], [8.022, 2.001, 8.814], [4.009, 2.001, 8.814], [4.126, 3.996, 10.097], [0.109, 12.024, 10.083], [3.898, 12.024, 10.083], [7.904, 3.996, 10.097], [8.016, 8.03, 10.068], [4.015, 8.03, 10.068], [6.015, 12.013, 11.418], [2.002, 3.99, 11.464], [6.015, 8.041, 11.494], [2.003, 8.004, 11.511], [2.003, 12.012, 11.597], [6.015, 3.998, 11.612], [3.997, 1.987, 12.743], [8.028, 1.987, 12.743], [-0.021, 9.978, 12.782], [8.049, 6.017, 12.803], [4.021, 9.978, 12.782], [3.974, 6.017, 12.803], [6.012, 0.005, 13.755], [2.0, 4.034, 13.806], [6.011, 7.956, 13.839], [2.0, 7.983, 13.887], [6.012, 2.177, 14.846], [2.0, 1.815, 14.85], [2.0, 10.159, 14.872], [6.012, 5.821, 14.864], [2.0, 6.005, 15.215], [6.012, 9.999, 14.996], [8.007, 8.021, 16.032], [4.015, 8.022, 16.032], [7.987, 12.011, 16.083], [4.036, 12.011, 16.083], [8.006, 3.986, 16.043], [4.017, 3.985, 16.043], [1.999, 2.07, 17.185], [6.011, 2.008, 17.17], [1.999, 7.778, 18.184], [6.011, 6.173, 17.243], [1.999, 9.964, 17.198], [6.011, 9.777, 17.361], [2.0, 4.264, 18.159], [6.012, 4.048, 18.316], [2.0, -0.003, 18.29], [6.011, -0.061, 18.33], [8.042, 2.028, 19.416], [3.98, 2.028, 19.416], [8.001, 5.981, 19.455], [4.021, 5.981, 19.455], [8.058, 10.066, 19.476], [3.964, 10.066, 19.476], [1.999, 8.042, 20.535], [6.011, 8.056, 20.375], [1.999, 0.065, 20.62], [6.011, 0.177, 20.677], [1.999, 3.96, 20.528], [6.011, 3.855, 20.666], [1.999, 10.061, 21.759], [6.011, 10.05, 21.725], [1.999, 6.002, 21.677], [6.011, 6.023, 21.705], [8.056, 8.045, 22.783], [3.967, 8.045, 22.783], [8.047, 12.041, 22.857], [3.974, 12.04, 22.857], [8.018, 4.065, 22.85], [4.004, 4.065, 22.849]]}}, {"contact_face": "(11-21)", "contact_strains_percent": [6.6, -1.3], "area_angstrom2": 64.4, "formula": "Al16In16P38Si24Y19", "electron_barrier_eV": 0.93, "hole_barrier_eV": 1.3, "interface_energy_J_per_m2": -0.16, "rough_electron_barriers_at_the_semiconductors_upper_and_lower_faces_from_the_field_in_its_middle_eV": [0.57, 1.28], "k_mesh": [4, 4, 1], "largest_force_eV_per_angstrom": 0.095, "relaxation_settled": true, "thickest_mixed_layer_angstrom": 1.4, "contact_atoms": 43, "contact_atoms_over_3.6_angstrom_from_the_semiconductors": 25, "structure_from_the_learned_potential": {"lattice_angstrom": [[8.024, 0.0, 0.0], [0.0, 8.024, 0.0], [1.109, 0.762, 39.358]], "species": ["Si", "Si", "Y", "Y", "Y", "Si", "Si", "Si", "Si", "Y", "P", "Y", "Y", "P", "Y", "P", "P", "P", "In", "In", "In", "In", "P", "P", "P", "P", "Al", "Al", "Al", "Al", "P", "P", "P", "P", "In", "In", "In", "In", "P", "P", "P", "P", "Al", "Al", "Al", "Al", "P", "P", "P", "P", "In", "In", "In", "In", "P", "P", "P", "P", "Al", "Al", "Al", "Al", "P", "P", "P", "P", "In", "In", "In", "In", "P", "P", "P", "P", "Al", "Al", "Al", "Al", "P", "P", "P", "P", "Y", "Si", "Y", "Y", "Si", "P", "Si", "Si", "Y", "Y", "Si", "Y", "Si", "Si", "Si", "Si", "Si", "Y", "Y", "Y", "Si", "Si", "Si", "Si", "Si", "Y", "Y", "Y", "Si", "Si", "Si"], "cartesian_positions_angstrom": [[3.922, 3.031, -16.211], [6.605, 0.309, -16.181], [3.579, 7.993, -15.997], [0.891, 2.526, -15.964], [6.145, 5.362, -15.716], [0.656, 7.515, -15.357], [6.003, 2.39, -15.244], [3.198, 5.158, -15.147], [1.97, 0.501, -13.574], [0.854, 5.158, -13.27], [0.828, 2.399, -13.26], [3.862, 2.86, -13.22], [6.937, 0.344, -13.086], [6.242, 5.522, -12.776], [3.856, 6.618, -12.278], [4.882, 0.983, -11.53], [1.299, 7.781, -11.462], [2.52, 4.222, -11.243], [6.088, 5.127, -10.008], [2.086, 1.953, -9.97], [5.968, 2.36, -9.714], [1.987, 5.973, -9.535], [4.187, 6.092, -8.35], [0.051, 1.978, -8.347], [7.876, 5.985, -8.299], [3.95, 2.032, -8.197], [8.025, 8.023, -7.019], [0.002, 3.974, -6.991], [3.986, 4.071, -6.988], [4.07, 0.023, -6.978], [6.056, 0.009, -5.678], [6.007, 4.006, -5.702], [2.022, -0.022, -5.717], [1.992, 4.029, -5.685], [6.018, 6.018, -4.14], [6.018, 2.006, -4.14], [2.006, 6.018, -4.14], [2.006, 2.006, -4.14], [0.0, 6.018, -2.588], [0.0, 2.006, -2.588], [4.012, 6.018, -2.588], [4.012, 2.006, -2.588], [0.0, 0.0, -1.294], [8.024, 4.012, -1.294], [4.012, 8.024, -1.294], [4.012, 4.012, -1.294], [6.018, 0.0, 0.0], [6.018, 4.012, 0.0], [2.006, 0.0, 0.0], [2.006, 4.012, 0.0], [6.018, 6.018, 1.552], [6.018, 2.006, 1.552], [2.006, 6.018, 1.552], [2.006, 2.006, 1.552], [0.0, 6.018, 3.104], [0.0, 2.006, 3.104], [4.012, 6.018, 3.104], [4.012, 2.006, 3.104], [0.0, 0.0, 4.398], [8.024, 4.012, 4.398], [4.012, 8.024, 4.398], [4.012, 4.012, 4.398], [6.014, -0.02, 5.69], [6.012, 4.017, 5.722], [2.009, 0.006, 5.692], [2.012, 3.999, 5.712], [2.015, 6.026, 7.22], [5.975, 1.979, 7.219], [2.041, 1.993, 7.258], [5.995, 6.031, 7.271], [8.001, 1.958, 8.746], [0.02, 6.029, 8.796], [3.977, 6.044, 8.827], [4.031, 1.94, 8.862], [7.954, 3.956, 9.985], [4.054, 4.003, 10.049], [0.077, 0.026, 10.102], [3.986, 7.986, 10.242], [1.963, 3.929, 11.347], [6.043, 4.2, 11.426], [6.107, 7.993, 11.505], [1.956, 7.999, 11.598], [0.158, 5.88, 12.532], [1.659, 2.043, 12.695], [6.376, 2.153, 13.185], [3.873, 4.943, 13.263], [5.847, 7.168, 13.65], [3.5, 2.283, 14.04], [1.609, 5.609, 15.134], [6.934, 0.357, 15.368], [3.907, 8.003, 15.661], [1.231, 2.605, 15.712], [5.918, 2.439, 16.058], [6.628, 5.39, 15.916], [0.972, 7.638, 16.174], [3.673, 4.847, 16.203], [7.212, 3.218, 17.911], [2.315, 0.445, 18.048], [4.43, 6.319, 18.062], [1.504, 5.518, 18.239], [4.174, 2.987, 18.39], [6.921, 0.203, 18.348], [6.449, 5.25, 18.853], [1.187, 2.416, 18.795], [4.587, 0.617, 20.118], [7.882, 6.028, 20.694], [2.008, 3.832, 20.575], [7.071, 3.09, 20.966], [1.728, 0.45, 20.97], [4.457, 5.787, 21.006], [4.025, 2.69, 21.268], [6.661, 0.018, 21.274], [2.233, 6.22, 22.933]]}, "structure_relaxed_in_r2scan": {"lattice_angstrom": [[8.024, 0.0, 0.0], [0.0, 8.024, 0.0], [1.132, 0.789, 39.357]], "species": ["Si", "Si", "Y", "Y", "Y", "Si", "Si", "Si", "Si", "Y", "P", "Y", "Y", "P", "Y", "P", "P", "P", "In", "In", "In", "In", "P", "P", "P", "P", "Al", "Al", "Al", "Al", "P", "P", "P", "P", "In", "In", "In", "In", "P", "P", "P", "P", "Al", "Al", "Al", "Al", "P", "P", "P", "P", "In", "In", "In", "In", "P", "P", "P", "P", "Al", "Al", "Al", "Al", "P", "P", "P", "P", "In", "In", "In", "In", "P", "P", "P", "P", "Al", "Al", "Al", "Al", "P", "P", "P", "P", "Y", "Si", "Y", "Y", "Si", "P", "Si", "Si", "Y", "Y", "Si", "Y", "Si", "Si", "Si", "Si", "Si", "Y", "Y", "Y", "Si", "Si", "Si", "Si", "Si", "Y", "Y", "Y", "Si", "Si", "Si"], "cartesian_positions_angstrom": [[3.881, 3.031, -16.195], [6.581, 0.277, -16.16], [3.578, 8.021, -15.982], [0.878, 2.52, -15.961], [6.126, 5.337, -15.748], [0.648, 7.52, -15.332], [5.963, 2.37, -15.267], [3.203, 5.143, -15.132], [1.96, 0.491, -13.559], [0.84, 5.164, -13.232], [0.842, 2.41, -13.236], [3.827, 2.847, -13.238], [6.926, 0.38, -13.117], [6.233, 5.556, -12.775], [3.836, 6.614, -12.269], [4.878, 0.991, -11.536], [1.275, 7.796, -11.418], [2.55, 4.23, -11.221], [6.094, 5.088, -10.041], [2.117, 1.945, -9.998], [5.982, 2.323, -9.703], [1.981, 5.992, -9.529], [4.2, 6.095, -8.359], [0.08, 1.976, -8.352], [7.866, 5.989, -8.302], [3.953, 2.025, -8.196], [8.032, 8.022, -7.023], [0.007, 3.976, -7.003], [3.987, 4.074, -7.001], [4.071, 0.015, -6.974], [6.06, 0.01, -5.669], [6.009, 4.007, -5.697], [2.024, -0.021, -5.701], [1.995, 4.03, -5.679], [6.018, 6.018, -4.14], [6.018, 2.006, -4.14], [2.006, 6.018, -4.14], [2.006, 2.006, -4.14], [0.0, 6.018, -2.588], [0.0, 2.006, -2.588], [4.012, 6.018, -2.588], [4.012, 2.006, -2.588], [0.0, 0.0, -1.294], [8.024, 4.012, -1.294], [4.012, 8.024, -1.294], [4.012, 4.012, -1.294], [6.018, 0.0, 0.0], [6.018, 4.012, 0.0], [2.006, 0.0, 0.0], [2.006, 4.012, 0.0], [6.018, 6.018, 1.552], [6.018, 2.006, 1.552], [2.006, 6.018, 1.552], [2.006, 2.006, 1.552], [0.0, 6.018, 3.104], [0.0, 2.006, 3.104], [4.012, 6.018, 3.104], [4.012, 2.006, 3.104], [0.0, 0.0, 4.398], [8.024, 4.012, 4.398], [4.012, 8.024, 4.398], [4.012, 4.012, 4.398], [6.012, -0.019, 5.694], [6.01, 4.023, 5.718], [2.01, 0.007, 5.699], [2.012, 4.003, 5.713], [2.014, 6.024, 7.239], [5.974, 1.986, 7.222], [2.041, 1.997, 7.268], [5.999, 6.031, 7.284], [7.997, 1.982, 8.74], [0.018, 6.038, 8.8], [3.984, 6.04, 8.838], [4.031, 1.946, 8.862], [7.949, 3.969, 9.998], [4.057, 3.999, 10.064], [0.063, 0.047, 10.095], [3.987, 7.992, 10.252], [1.95, 3.926, 11.353], [6.043, 4.194, 11.436], [6.101, 7.963, 11.495], [1.94, 8.031, 11.568], [0.149, 5.918, 12.566], [1.619, 2.05, 12.681], [6.255, 2.108, 13.204], [3.825, 4.956, 13.304], [5.795, 7.153, 13.661], [3.467, 2.264, 14.008], [1.605, 5.615, 15.13], [6.991, 0.306, 15.323], [3.943, 8.03, 15.697], [1.243, 2.569, 15.75], [6.099, 2.365, 16.096], [6.642, 5.395, 15.959], [1.018, 7.627, 16.198], [3.667, 4.882, 16.206], [7.249, 3.267, 17.933], [2.35, 0.412, 18.093], [4.401, 6.336, 18.051], [1.463, 5.482, 18.232], [4.217, 3.024, 18.38], [6.953, 0.214, 18.329], [6.404, 5.25, 18.857], [1.207, 2.405, 18.778], [4.619, 0.652, 20.125], [7.799, 6.037, 20.663], [2.001, 3.76, 20.565], [7.043, 3.066, 20.954], [1.731, 0.487, 20.996], [4.452, 5.788, 21.014], [4.019, 2.688, 21.27], [6.655, 0.024, 21.289], [2.26, 6.253, 22.976]]}}], "notes_on_the_results": {"notes": ["in cells 1, 2 and 3 the two interfaces together are rich in the semiconductor's anions, as the search could choose among a face's endings and add atoms; a real contact with fewer to draw on could have another barrier", "in 2 of its 3 cells the two crystals have mixed, so the interface isn't abrupt: the barrier there is that of the mixed layer found, and not of the contact's own crystal and face, and the interface energy includes the heat of that reaction, as far as this thin cell and short search let it go", "the search could add or remove atoms at the chemical potentials given, as if from a reservoir, and the interface energy includes what that gained; had the two crystals been their only source, with pure elements left over or the alloy's proportions shifted, the same cells would give 0.49 J/m², or less if those elements reacted in turn", "along (001) this ordered alloy is a stack of pure planes, and the search tried only three of each face's four endings, so which parent compound's layer meets the contact, and a surplus of up to a plane, may come from that limit or from only a slight preference"]}, "run_times": ["structure search with the learned potential PET-MAD, 3 runs (113 to 175 atoms): 433 to 835 s each on 16 vCPUs (AMD EPYC).", "r²SCAN relaxation in our DFT code, 3 runs (113 to 175 atoms): 154 to 505 s each on 16 vCPUs (AMD EPYC, Intel Xeon).", "r²SCAN single point in our DFT code (175 atoms): 611 s on 16 vCPUs (AMD EPYC).", "r²SCAN single point in our DFT code, 2 runs (113 to 174 atoms): 130 to 136 s each on 16 vCPUs (Intel Xeon)."]}